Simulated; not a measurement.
{"title": "Diffusion of O through TiN, as an interstitial", "series": ["Light impurities in TiN, between the sites", "O in conducting nitrides, between the sites"], "method": "Plane-wave PAW DFT in VASP 6.6.1, in a neutral periodic cell of the ideal crystal, of fixed size, with no spin–orbit coupling. The supercells have no spin, though PBEsol tested the guest's main structures for a moment. The learned potentials PET-OMat-S 1.0 and PET-MAD-S 1.6 proposed structures and shaped the optimiser's steps, and give none of the values. r²SCAN relaxed them with quicker settings: a coarse 2×2×2 k-mesh, a smearing of 0.2 eV, a cutoff of 400 eV, and softer PAW datasets, some with fewer semicore shells. Those also gave the guest's force constants, by central differences with the host held still. Its final energies are single points at 500 eV, with the recommended or harder datasets, on a 5×5×5 mesh in the coarse mesh's density (Harris's energy), extrapolated from a smearing of 0.1 eV to none. For those each structure was given any symmetry that it had within 0.1 Å, and stretched to those datasets' lattice, which was relaxed at 800 eV. r²SCAN+rVV10, PBEsol and RPBE gave single points at those structures on the coarse mesh, stretched to each one's own lattice (for r²SCAN+rVV10 only to first order, by the pressure), and take r²SCAN's correction for the mesh and its force constants. Each relaxed its own gases and elements.", "search": "Between them the potentials found 15 forms and tried 167 paths. r²SCAN's runs on those that could matter numbered 18 for single points, 1 for relaxations and 4 for searches for saddles. Each new saddle that converged was followed down to its ends. Twenty random cases were searched again, harder and from another seed but with the same potentials. They gave no path that was over 0.02 eV (1%) lower. The guest may push out a host atom that stays near, but the crystal has no other defect. In a real film, grain boundaries are often much faster than the lattice.", "definitions": "A migration barrier is the highest saddle of the lowest path found on which the guest can travel without end in those directions, over its lowest form. Directions are on the conventional cell's three axes. The diffusivity is a lone interstitial's, from harmonic transition-state theory for each hop found, summed over the crystal's network of them. It counts only the guest's own vibrations, and leaves out the host's, tunnelling, recrossing, expansion, melting and changes of phase. The theory fails where a barrier is under a few kT, and an error of 0.1 eV is 0.75 decades at 400 °C. The activation energy and D₀ are those of the tangent to ln D against 1/kT. The permeability is the interstitials' steady flux times a film's thickness, with 1 bar of each named gas on one side and no guest on the other. It assumes a dilute solution, surfaces in equilibrium with the gases, and that no compound of the guest forms, so under a reactive gas it's only a coefficient, to be scaled down to the guest's real activity. A relaxation volume is the defect's swelling of the crystal at a fixed shape: the rise in the cell's pressure times its volume, over the bulk modulus for an even scaling of the perfect crystal. A free crystal's can differ much where the crystal is anisotropic or its atoms shift under pressure, and a small one even in sign. The strain energy is roughly what the even swelling would release, and hasn't been taken off.", "known_errors": "The main method was set against measurements of B, C, N or O in compounds: 1 of its activation energies was off by 8% (0.17 eV too high). That had too few cases for a verdict. Any other quantity here is unchecked. In tests, a still finer mesh moved barriers by up to 0.04 eV (3%) in eight cases, harder datasets at 600 eV by up to 0.01 eV (1%) in six, and a self-consistent density by as much in five. The fine mesh's own correction can be 0.2 eV (about 10%), so the path that the coarse one chose may not be quite the lowest. The cell's size wasn't tested. Relaxation volumes come from the coarse mesh, and were up to 12% off for five interstitials, and probably about 20% for copper's vacancy, though one doubtful test gave 50%. A hop that seemed to lie well under the highest had only one single point, which can miss its top.", "host": {"name": "TiN", "structure": "rock salt", "space_group": "Fm-3m (225)", "r²SCAN lattice constants, Å": [4.239, 4.239, 4.239], "r²SCAN bulk modulus, under a uniform stretch with no relaxation, GPa": 293, "supercell": "128 sites, about 12 Å or more from their images", "formation energy, eV per atom": {"r²SCAN": -1.93, "r²SCAN+rVV10": -2.02, "PBEsol": -1.93, "RPBE": -1.51}, "r²SCAN mean Bader charges, e": {"Ti": 1.81, "N": -1.81}}, "traps": "In r²SCAN, the N vacancy binds this guest by 6.65 eV. In r²SCAN, the Ti vacancy binds this guest by 0.79 eV. With vacancies in equilibrium, r²SCAN has at most about 10^-27 of the guests as interstitials at 400 °C. So a measured diffusivity would be that much lower, unless the guest moves faster with vacancies, which wasn't calculated. Such traps lower the effective diffusivity, but not the steady permeation by interstitials.", "values": {"migration barrier in all three dimensions, eV": {"note": "In PBEsol this barrier is an estimate, as the highest hop there has no final energy. That hop keeps its height, with the quicker settings, relative to the nearest saddle in energy that has one.", "static": {"r²SCAN": 1.3, "r²SCAN+rVV10": 1.31, "PBEsol": 1.15, "RPBE": 1.07}, "with zero-point energies": {"r²SCAN": 1.25, "r²SCAN+rVV10": 1.26, "PBEsol": 1.1, "RPBE": 1.02}}, "agreement": "r²SCAN, r²SCAN+rVV10, PBEsol and RPBE put the lowest static barrier from 1.07 to 1.31 eV, a spread of 18% of r²SCAN's value.", "diffusivity": {"log₁₀ D, with D in m²/s": {"100 °C": {"r²SCAN": -23.3, "r²SCAN+rVV10": -23.4, "PBEsol": -21.3, "RPBE": -20.2}, "400 °C": {"r²SCAN": -15.5, "r²SCAN+rVV10": -15.6, "PBEsol": -14.6, "RPBE": -13.8}, "800 °C": {"r²SCAN": -11.9, "r²SCAN+rVV10": -12.0, "PBEsol": -11.4, "RPBE": -10.8}}, "activation energy at 400 °C, eV": {"r²SCAN": 1.29, "r²SCAN+rVV10": 1.3, "PBEsol": 1.13, "RPBE": 1.06}, "log₁₀ D₀ at 400 °C, with D₀ in m²/s": {"r²SCAN": -5.8, "r²SCAN+rVV10": -5.9, "PBEsol": -6.1, "RPBE": -5.9}}, "log₁₀ of the permeability, in atoms m⁻¹ s⁻¹": {"under O₂": {"100 °C": {"r²SCAN": -26.7, "r²SCAN+rVV10": -26.2, "PBEsol": -28.0, "RPBE": -28.6}, "400 °C": {"r²SCAN": -6.8, "r²SCAN+rVV10": -6.5, "PBEsol": -7.7, "RPBE": -7.8}, "800 °C": {"r²SCAN": 2.5, "r²SCAN+rVV10": 2.7, "PBEsol": 1.9, "RPBE": 1.8}}, "under H₂O and H₂": {"100 °C": {"r²SCAN": -55.0, "r²SCAN+rVV10": -54.5, "PBEsol": -58.4, "RPBE": -55.3}, "400 °C": {"r²SCAN": -21.3, "r²SCAN+rVV10": -21.1, "PBEsol": -23.3, "RPBE": -21.5}, "800 °C": {"r²SCAN": -5.5, "r²SCAN+rVV10": -5.4, "PBEsol": -6.9, "RPBE": -5.7}}}}, "the lowest form, in r²SCAN": {"form": "The guest lies 1.83 Å from the nearest site, which is one of N.", "guest's nearest atoms' distances, Å": {"Ti": [1.9, 1.9, 1.9, 1.9], "N": [2.15, 2.15, 2.15, 2.15]}, "guest's Bader charge, e": -1.12, "guest's Bader volume, Å³": 7.1, "quanta of the guest's vibrations, meV": [86, 86, 86], "relaxation volume, Å³": 12.2, "strain energy of the fixed cell, eV": 0.11, "atoms around the guest (x y z from it, Å)": "Ti -1.09 -1.09 1.09; Ti -1.09 1.09 -1.09; Ti 1.09 -1.09 -1.09; Ti 1.09 1.09 1.09; N -1.24 -1.24 -1.24; N -1.24 1.24 1.24; N 1.24 -1.24 1.24; N 1.24 1.24 -1.24"}, "the highest saddle for travel in all three dimensions, in r²SCAN": {"on a hop in which": "the guest moves 1.08 Å", "form": "The guest lies 1.11 Å from the nearest site, which is one of N.", "guest's nearest atoms' distances, Å": {"N": [1.67], "Ti": [1.92, 1.92, 1.92]}, "guest's Bader charge, e": -0.99, "guest's Bader volume, Å³": 7.7, "quanta of the guest's vibrations across the path, meV": [75, 75], "relaxation volume, Å³": 13.0, "strain energy of the fixed cell, eV": 0.13, "atoms around the guest (x y z from it, Å)": "N -0.96 -0.96 -0.96; Ti -0.68 -0.68 1.66; Ti -0.68 1.66 -0.68; Ti 1.66 -0.68 -0.68; N -0.68 1.57 1.57; N 1.57 -0.68 1.57; N 1.57 1.57 -0.68; Ti 1.43 1.43 1.43; Ti -2.87 -0.68 -0.68; Ti -0.68 -2.87 -0.68; Ti -0.68 -0.68 -2.87; N 1.47 -2.76 -0.64; N -2.76 1.47 -0.64; N 1.47 -0.64 -2.76; N -0.64 1.47 -2.76; N -2.76 -0.64 1.47; N -0.64 -2.76 1.47; Ti -2.73 1.47 1.47; Ti 1.47 -2.73 1.47; Ti 1.47 1.47 -2.73"}, "path": {"about": "These hops can be repeated without end, with any steps between forms that differ by under 0.35 Å, which are taken to have no barrier and aren't listed. Energies here are r²SCAN's with the quicker settings, which can be 0.1 eV or more off, over form A, which is the lowest. A form with no energy wasn't fully relaxed in DFT, and its shape may be a learned potential's.", "forms": {"A": {"energy, eV": 0.0, "form": "The guest lies 1.83 Å from the nearest site, which is one of N.", "guest's nearest atoms' distances, Å": {"Ti": [1.9, 1.9, 1.9, 1.9], "N": [2.15, 2.15, 2.15, 2.15]}}, "B": {"energy, eV": null, "form": "The guest lies 0.76 Å from the nearest site, which is one of N. Site with no atom of its own within 0.7 Å: N (0.8 Å from the guest). An atom of N (1.4 Å from the guest) lies off the sites, or shares one.", "guest's nearest atoms' distances, Å": {"N": [1.38]}}}, "hops": [{"from": "A", "to": "B", "in which": "the guest moves 1.08 Å", "top, eV": 1.26}, {"from": "B", "to": "B", "in which": "the guest moves 0.87 Å and an atom of N moves 0.71 Å", "top, eV": 1.0}, {"from": "B", "to": "A", "in which": "the guest moves 1.08 Å", "top, eV": 1.26}]}, "run_times": ["a perfect crystal, relaxed in r²SCAN in VASP, 3 runs (2 atoms): 111 to 251 s each on 32 vCPUs (AMD EPYC).", "a perfect crystal, relaxed in PBEsol in VASP, 2 runs (2 atoms): 52 to 151 s each on 32 vCPUs (AMD EPYC).", "a perfect crystal, relaxed in RPBE in VASP, 2 runs (2 atoms): 71 to 138 s each on 32 vCPUs (AMD EPYC).", "a perfect crystal, relaxed in r²SCAN+rVV10 in VASP, 2 runs (2 atoms): 106 to 262 s each on 32 vCPUs (AMD EPYC).", "a reference gas, relaxed in r²SCAN in VASP, with its vibrations, 4 runs (2 to 3 atoms): 197 to 478 s each on 16 vCPUs (AMD EPYC).", "a reference gas, relaxed in PBEsol in VASP, with its vibrations, 4 runs (2 to 3 atoms): 131 to 297 s each on 16 vCPUs (AMD EPYC, Intel Xeon).", "a reference gas, relaxed in RPBE in VASP, with its vibrations, 4 runs (2 to 3 atoms): 90 to 297 s each on 16 vCPUs (AMD EPYC, Intel Xeon).", "a reference gas, relaxed in r²SCAN+rVV10 in VASP, with its vibrations, 4 runs (2 to 3 atoms): 550 to 1,448 s each on 16 vCPUs (AMD EPYC).", "single points in r²SCAN and r²SCAN+rVV10 in VASP, with Bader charges by critic2, and r²SCAN's levels on the fine mesh, 5 runs (128 to 129 atoms): 2,648 to 6,432 s each on 32 vCPUs (AMD EPYC, Intel Xeon).", "a PBEsol single point in VASP, on the coarse mesh, 5 runs (128 to 129 atoms): 636 to 1,093 s each on 16 vCPUs (AMD EPYC, Intel Xeon).", "a RPBE single point in VASP, on the coarse mesh, 5 runs (128 to 129 atoms): 971 to 1,289 s each on 16 vCPUs (AMD EPYC, Intel Xeon).", "a search for forms and paths with the learned potential PET-OMat-S 1.0, which only proposes structures (129 atoms): 4,701 s on 8 vCPUs (AMD EPYC).", "a search for forms and paths with the learned potential PET-MAD-S 1.6, which only proposes structures (129 atoms): 7,893 s on 8 vCPUs (AMD EPYC).", "the choice of the next runs, with any further paths from the learned potential PET-OMat-S 1.0, 5 runs: 2 to 6 s each on 4 vCPUs (AMD EPYC, Intel Xeon).", "a r²SCAN single point in VASP, to screen a proposed structure, 18 runs (129 atoms): 732 to 1,794 s each on 16 vCPUs (AMD EPYC, Intel Xeon).", "a r²SCAN relaxation in VASP, with the guest's force constants (129 atoms): 3,275 s on 32 vCPUs (Intel Xeon).", "a r²SCAN search for a saddle in VASP, with the guest's force constants and a descent to its ends, 4 runs (129 atoms): 4,381 to 8,650 s each on 32 vCPUs (AMD EPYC, Intel Xeon).", "PBEsol single points in VASP, with and without spin, 2 runs (129 atoms): 1,380 to 2,670 s each on 16 vCPUs (AMD EPYC, Intel Xeon)."]}